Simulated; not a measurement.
{"formula": "MnFe(BO3)2", "space_group": "P-1", "property": "electric field gradients and quadrupole couplings", "method": {"name": "r²SCAN+U (U = 1.7 eV on Mn and 2.5 eV on Fe)", "program": "dft", "known_error": "In our tests on 74 crystals, none a known magnet or with a U, 83 quadrupole couplings lay typically 10% from the measured ones, but small ones can be far off, and in four salts with nearly degenerate d orbitals Fe's Mössbauer splittings were mostly 1.6 to 3 times too large."}, "notes": ["The gradients are for atoms at rest. Vzz is the tensor's principal value of largest size. A coupling is the size of eQVzz/h, for the isotope's tabulated quadrupole moment Q (Stone, IAEA, INDC(NDS)-0833, 2021). A site's number counts its element's sites in the structure's order.", "The gradients are those of the magnetic state, whose order, uneven filling of the orbitals or slight distortion can give a site a gradient or an asymmetry that the structure's symmetry forbids. Where it makes a site's atoms differ, the largest is given. An NQR line leaves out the hyperfine field of that order, which would split it.", "The remaining notes are on the crystal's structure and ground state.", "In our tests on oxides, the gap in r²SCAN with a U missed measured ones by 0.5 eV on average, and was about as often too wide as too narrow.", "r²SCAN+U can choose the wrong magnetic order, or give one to a crystal that really has none.", "With a U, an order of the d orbitals can distort a crystal far more than it really does."], "caution": "The crystal's structure or ground state is in some doubt; see the notes after the results.", "structure": {"cell": {"a": 4.577, "b": 4.613, "c": 5.45, "alpha": 89.64, "beta": 66.17, "gamma": 61.84}, "sites": [["Mn", "1a", 0, 0, 0], ["Fe", "1g", 0, 0.5, 0.5], ["B", "2i", 0.488, 0.7596, 0.2478], ["O", "2i", 0.1981, 0.0521, 0.2423], ["O", "2i", 0.2102, 0.236, 0.7552], ["O", "2i", 0.4762, 0.471, 0.2603]], "relaxed_in": "r²SCAN+U (U = 1.7 eV on Mn and 2.5 eV on Fe)", "starting_structure": "a calculated one from the Open Quantum Materials Database"}, "values": {"sites": {"Mn": {"Vzz_1e21_V_per_m2": -4.96, "asymmetry": 0.18, "isotope": "55Mn", "quadrupole_coupling_size_MHz": 39.6, "highest_NQR_line_MHz": 11.8}, "Fe": {"Vzz_1e21_V_per_m2": -6.62, "asymmetry": 0.21}, "B": {"Vzz_1e21_V_per_m2": 2.76, "asymmetry": 0.16, "Vzz_axis": "at 90° to its shortest bond (to O)", "isotope": "11B", "quadrupole_coupling_size_MHz": 2.71, "highest_NQR_line_MHz": 1.36}, "O1": {"Vzz_1e21_V_per_m2": -8.82, "asymmetry": 0.29, "isotope": "17O", "quadrupole_coupling_size_MHz": 5.46, "highest_NQR_line_MHz": 1.61}, "O2": {"Vzz_1e21_V_per_m2": -7.83, "asymmetry": 0.41, "isotope": "17O", "quadrupole_coupling_size_MHz": 4.85, "highest_NQR_line_MHz": 1.41}, "O3": {"Vzz_1e21_V_per_m2": -6.73, "asymmetry": 0.48, "isotope": "17O", "quadrupole_coupling_size_MHz": 4.17, "highest_NQR_line_MHz": 1.2}}}, "ground_state": {"method": "r²SCAN+U", "program": "dft", "energy_above_hull_meV_per_atom": 10, "magnetic_order": "ferrimagnetic"}, "notes_on_the_results": {"notes": ["By Löwdin's projections, B's p orbital along the axis of Vzz holds 0.51 electrons, and the two across it 0.64 each on average. These counts move charge from anions to cations, so they compare only between sites with like neighbours, and to about 0.03 electron. In our tests an imbalance of under 0.2 electron followed the gradient poorly.", "The remaining notes are on the crystal's structure and ground state.", "The crystal's relaxation began in space group R-3 with 10 atoms in the primitive cell, and didn't keep that symmetry.", "The electrons with a U may settle in several states, and this is the lowest that a search found in this cell."]}, "run_times": {"this_property": ["r²SCAN+U single point with electric field gradients (10 atoms, 432 k-points, spin-polarised): 22 s on 16 vCPUs (AMD EPYC).", "r²SCAN+U single point (10 atoms, 432 k-points, spin-polarised): 27 s on 16 vCPUs (AMD EPYC).", "Together these used 13 vCPU-minutes."]}}